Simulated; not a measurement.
{"formula": "Ni5Cu2Zn2", "space_group": "C2/m", "property": "plasma frequency and Fermi velocity", "method": {"name": "r²SCAN", "program": "The DFT code and BoltzTraP2 26.3.1", "known_error": "In our tests on 28 metals, its plasma frequencies missed the measured ones by 13% in the median and were mostly too high, most of all in the magnets Fe and FeSn, at 1.7 and 2.6 times the measured."}, "notes": ["BoltzTraP2 interpolated the bands from 4591 irreducible k-points. The sums over the Fermi surface are at 300 K, without spin–orbit coupling. The plasma frequency is Drude's, unscreened. All electrons are taken to have one mean free path λ, which isn't calculated. Correlations that make electrons heavier are left out.", "These are the figures of the magnetic order that is given, and can change much with that order."], "caution": "The crystal's structure or ground state is in some doubt; see the notes after the results.", "values": {"plasma_frequency_eV": 4.39, "rms_fermi_velocity_1e5_m_per_s": 3.23, "resistivity_times_mean_free_path_1e-16_ohm_m2": 9.99, "lowest_plasma_frequency_eV": 3.89, "highest_plasma_frequency_eV": 4.85, "resistivity_times_mean_free_path_along_best_axis_1e-16_ohm_m2": 8.18, "resistivity_times_mean_free_path_along_worst_axis_1e-16_ohm_m2": 14.2, "spin_polarisation_of_current_percent": 37}, "structure": {"cell": {"a": 10.681, "b": 3.544, "c": 5.591, "beta": 108.71}, "sites": [["Ni", "2a", 0, 0, 0], ["Ni", "4i", 0.1117, 0, 0.6721], ["Ni", "4i", 0.3305, 0, 0.0009], ["Cu", "4i", 0.2234, 0, 0.3292], ["Zn", "4i", 0.4454, 0, 0.6737]], "relaxed_in": "r²SCAN", "starting_structure": "a calculated one from the Alexandria database"}, "ground_state": {"method": "r²SCAN", "program": "dft", "energy_above_hull_meV_per_atom": 46, "magnetic_order": "ferromagnetic", "kind_of_order_is_decided_in_this_method": false}, "notes_on_the_results": {"notes": ["The plasma frequency is 4.85 eV along b, 4.38 at 9° from a and 3.89 at 9° from the normal to the ab plane, with a root mean square of 4.39.", "The resistivity times λ is 8.18 × 10⁻¹⁶ Ω m² along b, 9.31 at 3° from a and 14.2 at 3° from the normal to the ab plane, with a harmonic mean of 9.99.", "The mean plasma frequency is 3.63 eV for the majority spin and 2.47 eV for the minority spin, which add in squares. In these sums the two spins have 0.22 and 0.57 states per eV and atom, with root-mean-square velocities of 5.06 and 2.14 × 10⁵ m/s. With one relaxation time, the current's spin polarisation is 37%, in favour of the majority spin.", "The remaining notes are on the crystal's structure and ground state.", "The magnetic order is undecided, since the lowest states are too close to rank with confidence. DFT often gives a metal weak moments that the real one lacks, so this one's may not be real."]}, "run_times": {"this_property": ["r²SCAN single point with band energies, 18 runs (9 atoms, 960 k-points, spin-polarised): from 28 s (bands at 533 k-points) to 49 s (bands at 320 k-points) on 16 vCPUs (AMD EPYC), summing to 12 min.", "BoltzTraP2, band interpolation and Boltzmann transport, 3 runs (9 atoms): from 17 s (15 bands, 221 irreducible k-points) to 26 s (16 bands, 1,598 irreducible k-points) on 4 vCPUs (Intel Xeon), summing to 62 s.", "BoltzTraP2, band interpolation and Boltzmann transport (9 atoms, 16 bands, 4,591 irreducible k-points): 61 s on 32 vCPUs (AMD EPYC).", "Together these used 3.7 vCPU-hours."]}}